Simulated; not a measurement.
{"formula": "TiV3O9", "space_group": "C2/c", "property": "surface energy and work function", "of": {"face": "(1 1 0)", "terminations": ["O, with O at 0.47 Å, O at 0.60 Å and V at 1.07 Å beneath it as cut", "V, with O at 0.21 Å beneath it as cut"]}, "method": {"name": "r²SCAN on a slab", "program": "dft", "known_error": "In our r²SCAN tests on four faces of Fe and Ni, work functions were 0.25 to 1.0 eV too low, and Fe's mean surface energy matched measurement; other magnets' are untested."}, "notes": ["The slab was started in the crystal's magnetic order, and no other was tried at the face.", "The surface stress is rough: in our test on one face of a metal, it went from 0.8 to 1.9 N/m with the mesh and the thickness.", "The cut breaks 4.5 V–O (1.69 to 1.79 Å) and 3.0 Ti–O (1.94 to 1.97 Å) bonds per nm², for the two new faces together.", "The slab's two sides differ, so its energy and stress are their means, and any pair of numbers is in the order of the terminations.", "In r²SCAN+U (U = 1.4 eV on Ti and 1 eV on V) the crystal has a gap of 0.35 eV. Here it's relaxed and cut without the U, which our slabs keep only for closed shells, or for magnets with a clear gap. The slab's d or f electrons may still have settled in other orbitals than the crystal's, which isn't checked directly.", "The slab's atoms weren't shaken in DFT, so any distortion that orders the orbitals at the face may have been missed. In our tests with a U on six faces whose ions have a choice of orbitals, shaking lowered two surface energies, by 12 and 23%.", "The slab is bare and stoichiometric. A learned potential (PET-OMat) chose its cut and starting positions, from which r²SCAN relaxed it, with its middle held. A reconstruction may have been missed, and no other thickness was tried.", "The remaining notes are on the crystal's structure and ground state.", "Without a U, r²SCAN can turn an insulating oxide or halide with moments into a metal.", "r²SCAN can give a metal moments that are too large, or that the real one lacks, and can choose the wrong order."], "caution": "Some of these results are doubtful; see the notes after them.", "values": {"mean_surface_energy_J_per_m2": 0.61, "work_function_eV": [6.26, 5.39], "mean_tensile_surface_stress_averaged_over_directions_N_per_m": 0.2, "outer_atoms_move_out_from_slab_middle_A": [{"O": -0.04}, {"V": -0.71}]}, "structure": {"cell": {"a": 14.094, "b": 6.985, "c": 10.095, "beta": 126.3}, "sites": [["Ti", "4c", 0.25, 0.25, 0], ["V", "4e", 0, 0.4727, 0.25], ["V", "8f", 0.1224, 0.099, 0.1808], ["O", "4a", 0, 0, 0], ["O", "8f", 0.0696, 0.3266, 0.193], ["O", "8f", 0.1035, 0.3869, 0.9069], ["O", "8f", 0.1634, 0.0392, 0.844], ["O", "8f", 0.2306, 0.1296, 0.1578]], "relaxed_in": "r²SCAN", "starting_structure": "a calculated one from the Alexandria database", "slab": {"atoms": 52, "thickness_A": 11.9, "surface_cell": {"a": 7.87, "b": 8.92, "gamma": 106.4}}}, "ground_state": {"method": "r²SCAN", "program": "dft", "energy_above_hull_meV_per_atom": 40, "magnetic_order": "ferromagnetic"}, "notes_on_the_results": {"notes": ["Relaxing forms new V–O bonds of 1.76 Å in place of severed ones.", "It moves O atoms by up to 2.4 Å, so the values are of a face that has rearranged, and may no longer end as it was cut.", "Another cut of this face gives 0.63 J/m², as the mean of its two sides.", "The remaining notes are on the crystal's structure and ground state.", "The crystal's relaxation began in space group Cc with 26 atoms in the primitive cell, and ended within 0.03 Å of the higher symmetry of space group C2/c.", "The ground state's Fermi level lies about 0.5 eV above a gap of about 2.2 eV, with 2 electrons between them for every 26 atoms."]}, "run_times": {"this_property": ["The learned potential PET-OMat, first guess at the structure, which DFT may not use (26 atoms): 13 s on 4 vCPUs (AMD EPYC).", "The learned potential PET-OMat, screening and relaxations of candidate slabs, 4 runs: from 2.3 min (at most 96 atoms, 1 face) to 11 min (at most 96 atoms, 12 faces) on 16 vCPUs (AMD EPYC), summing to 25 min.", "r²SCAN relaxation in a fixed cell, 5 runs (spin-polarised, cell with vacuum): from 6.9 min (52 atoms, 25 k-points, 10 steps) to 15 min (52 atoms, 30 k-points, 18 steps) on 16 vCPUs (AMD EPYC), summing to 49 min.", "r²SCAN single point, 8 runs (spin-polarised): from 2.0 min (52 atoms, 56 k-points, cell with vacuum) to 6.0 min (52 atoms, 49 k-points, cell with vacuum) on 16 vCPUs (AMD EPYC), summing to 33 min.", "Together these used 29 vCPU-hours.", "These runs were for 5 cuts of its faces together."]}}